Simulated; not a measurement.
{"formula": "PtN2S2", "space_group": "C2/m", "property": "orbital make-up of the electronic states", "method": {"name": "r²SCAN+rVV10, with Löwdin's projections of the states", "program": "our DFT code", "known_error": "In our tests on 61 crystals, our DFT code and VASP agreed within 0.05 eV on a centre and 1 point on a share nine times in ten, but another choice of orbitals often changes a share by 10 to 60% of itself, and typically moves a centre by 0.1 eV, or by 0.3 for an early metal's d and 0.7 for a metal's p."}, "notes": ["Our DFT code projects the states on free atoms' orbitals, made orthogonal by Löwdin's method, and our own script averages over energy, so counts and shares are approximate.", "A shell's centre is the mean energy of the middle 80% of its filled states, over all its element's atoms, and its marks are the means around their 10% and 90% points. Its count includes its share of the bonds, so a formally empty shell has one too.", "What a shell has below the lowest energy that is counted, as in the 2s bands of N, O and F, is left out, so its count can be short.", "Energies are from the valence-band top, and states are counted down to −12 eV. A shell may have gaps between its marks, so its centre is a mean and needn't be a level. Weight in a distant band can pull a mark far out, and the centre too.", "The shares of the highest filled and the lowest empty state are means over any states that are degenerate with them. Those within 0.3 eV can differ, since a flatter band nearby can outweigh that state.", "The rest of the states lies in shells that aren't named, such as most elements' outer s, or in no orbital, as between the atoms. Most metals' empty p shells aren't projected on, so their neighbours' counts and shares take in part of that weight.", "These states are calculated without spin–orbit coupling, which would split Pt 5d.", "The remaining notes are on the crystal's structure and ground state.", "The gap in r²SCAN+rVV10 is typically 20 to 30% too narrow, by our tests."], "structure": {"cell": {"a": 6.117, "b": 3.528, "c": 9.237, "beta": 95.18}, "sites": [["Pt", "2a", 0, 0, 0], ["N", "4i", 0.0416, 0, 0.45], ["S", "4i", 0.3149, 0, 0.8651]], "relaxed_in": "r²SCAN+rVV10", "starting_structure": "a calculated one from the Alexandria database"}, "values": {"filled_shells": {"Pt 5d": {"electrons_per_atom": 8.2, "centre_eV": -3.53, "lower_mark_eV": -5.7, "upper_mark_eV": -1.0}, "N 2p": {"electrons_per_atom": 3.0, "centre_eV": -5.69, "lower_mark_eV": -7.6, "upper_mark_eV": -4.4}, "S 3p": {"electrons_per_atom": 4.3, "centre_eV": -2.76, "lower_mark_eV": -5.7, "upper_mark_eV": -0.2}}, "shares_within_0.3_eV_of_the_valence_band_top_percent": {"S 3p": 78, "Pt 5d": 20, "the rest": 2}, "shares_within_0.3_eV_of_the_conduction_band_bottom_percent": {"S 3p": 57, "Pt 5d": 33, "N 2p": 1, "the rest": 9}, "shares_of_the_highest_filled_state_percent": {"S 3p": 67, "Pt 5d": 30, "N 2p": 1, "the rest": 2}, "shares_of_the_lowest_empty_state_percent": {"S 3p": 56, "Pt 5d": 33, "N 2p": 3, "the rest": 8}}, "ground_state": {"method": "r²SCAN+rVV10", "program": "our DFT code", "energy_above_hull_meV_per_atom": 20, "magnetic_order": "none"}, "run_times": {"this_property": ["Our DFT code, r²SCAN+rVV10 single point with density of states (5 atoms, 192 k-points, 1,944-point k-mesh for the density of states): 7 s on 16 vCPUs (AMD EPYC)."]}}